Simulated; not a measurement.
{"step": "AlClI3* → AlClI2* + I*", "face": "Al₃Ta(110)", "about": "Part of a network of reactions for the thermal atomic layer deposition of Al3Ta on itself. The slab was cut from the crystal at rev-vdW-DF2's lattice (a = 3.846, c = 8.550 Å), and is 8.1 Å thick, with its lowest 57% of atoms held and Al outermost. In rev-vdW-DF2 it had the lowest surface energy of 23 endings of 9 low-index faces that aren't polar, each in its smallest cell, at chemical potentials midway between those of the film's equilibria with its two neighbouring solids. In rev-vdW-DF2's tests of this slab with Cl, CO and an adatom, a finer k-mesh than the energies' moved an energy of adsorption by up to 0.01 eV (0.7%), a wider cell (where the site was the same) by 0.01 eV (0.6%), and more held layers by 0.04 eV (2.3%), where the percentages are of those energies' mean size.", "method": "Plane-wave PAW DFT in our DFT code. rev-vdW-DF2 made the structures and vibrations, from starts that learned potentials proposed, and r²SCAN+rVV10, optB88-vdW and RPBE are single points on those structures. optB88-vdW is close kin to rev-vdW-DF2, so their agreement shows little, and RPBE has no dispersion, so it binds large fragments too weakly. A star marks what is adsorbed. Each fragment is alone in its cell on a clean face, where a film that grows is crowded and rough. Energies are electronic, with no zero-point energy unless they say so. The slab is Al66Ta18, with its lowest 48 atoms held, in a cell of 1.40 nm² by 27.5 Å, with a dipole correction. Its k-mesh is 2×2 shifted for structures and 3×3 for energies, which are extrapolated from a Gaussian smearing of 0.2 eV. Each energy had a search for lower electronic states. rev-vdW-DF2's also tested for a magnet, and the other methods have spin only where it found one. Wavenumbers are with the slab held still, so by the reduced mass the stretch of a bond to one of its atoms is too low, by up to about half where that atom is much the lighter. Reactants and products are each at their lowest found, and apart, from runs that aren't among those timed here. Atoms count as bonded within 1.22 times the sum of their covalent radii plus 0.1 Å, and hollows of different stacking aren't told apart.", "search": "The learned potential PET-MAD began 18 scans and 40 guesses with the bonds half made, and refined the lowest, which it also tried at 24 other places. Another learned potential climbed from 32 copies of the lowest tops. A second search began from a low pose of AlClI3* that DFT had relaxed, and DFT also tried pulling that apart. DFT tried 5 of the lowest paths, and a lower one may exist. Moves between sites and conformers are taken to be faster than the step. One calculator jumped between all these structures, which is the likely cause of any warning on its trajectory's energy.", "known_errors": ["Against 15 barriers of small molecules on Ru, Rh, Ir and NiAl, derived from measurements (three are those of functionals that match molecular beams, one of them RPBE), the mean absolute error was 0.41 eV (46% of the mean size) in rev-vdW-DF2, 0.50 (55%) in r²SCAN+rVV10, 0.35 (39%) in optB88-vdW and 0.16 (18%) in RPBE. On average rev-vdW-DF2 put the 7 from the gas 0.56 eV (77%) too low, the 5 splittings on the surface 0.29 eV (31%) too low and the 3 recombinations 0.28 eV (22%) too high. In rev-vdW-DF2, 29 differences between them of over 0.2 eV (0.87 on average) were 58% off, and 86% had the right sign. So rev-vdW-DF2 missed our pass mark (0.2 eV and 25%, with differences under 50% off and 85% right in sign). RPBE met it. Trends between faces are barely tested. No measured case had a halogen, a precursor or a large ligand, or was on Mo or a silicide.", "In all 26 whole reactions that were checked against tabulated enthalpies (of metal halides, carbonyls and RuO₄), all four methods put the way from the gaseous precursor to the film too far uphill, by a mean 1.6 to 1.9 eV a molecule (47% to 57% of the mean size). Their spread doesn't show this error, and how it's shared among the steps is unknown.", "A random 162 steps were searched again on PET-MAD alone, about three times as hard and from another seed. In rev-vdW-DF2 its top was over 0.1 eV lower (about 14% of a typical barrier) in 24, and that much higher in 11. Only 10 of the lower ones were converged saddles that lead to the products, and those were at most 0.5 eV lower.", "As a test of the program alone, VASP made r²SCAN+rVV10 single points on the same structures for 1099 steps of smaller fragments without spin. Its barriers differed from our DFT code's by a mean 0.004 eV (0.6% of their mean size), and by at most 0.03."], "outcome": "The top is a saddle that was converged on DFT's forces, with a negative curvature along its mode. DFT relaxations from its two sides gave the structures before and after it. Those could stop at 0.05 eV/Å, so either may be a shelf and no true minimum. The Al–I distance is already 3.42 Å in the minimum before this saddle, as such a bond is stretched in the reactant too. DFT also followed that first stretch, and its top lies 0.03 eV lower in rev-vdW-DF2, though that is no converged saddle.", "top_above_the_reactants_eV": {"rev-vdW-DF2": 0.03, "r²SCAN+rVV10": 0.04, "optB88-vdW": 0.02, "RPBE": 0.02, "range": "0.02 eV, of values near zero (0.02 eV without RPBE)"}, "reaction_energy_eV": {"rev-vdW-DF2": -0.72, "r²SCAN+rVV10": -0.84, "optB88-vdW": -0.73, "RPBE": -0.94, "range": "0.22 eV, 27% of their mean size (0.12 eV without RPBE)", "signs": "agree"}, "rates": {"about": "By transition-state theory, at kT/h over the highest in free energy of the top and the two sides, with no tunnelling, diffusion or count of equivalent paths. Where two fragments meet, a constant is per site, and is to be multiplied by both coverages. The adsorbate's atoms vibrate harmonically on a rigid slab, with imaginary modes and those under 50 cm⁻¹ raised to that, which understates the entropy of what is loosely bound.", "°C": [200, 300, 400], "forward": {"rev-vdW-DF2_zero_point_change_to_the_top_eV": 0.0, "rev-vdW-DF2_prefactor_over_the_top_at_300_°C_per_s": "1.5e+12", "log10_rate_constant_per_s": {"rev-vdW-DF2": [11.9, 11.9, 12.0], "r²SCAN+rVV10": [11.8, 11.9, 11.9], "optB88-vdW": [12.0, 12.0, 12.0], "RPBE": [12.0, 12.1, 12.1], "range": [0.2, 0.2, 0.2], "range_without_RPBE": [0.2, 0.1, 0.1]}}, "backward": {"rev-vdW-DF2_zero_point_change_to_the_top_eV": -0.01, "rev-vdW-DF2_prefactor_over_the_top_at_300_°C_per_s": "2.3e+12", "log10_rate_constant_per_s": {"rev-vdW-DF2": [4.4, 5.8, 6.7], "r²SCAN+rVV10": [3.1, 4.7, 5.9], "optB88-vdW": [4.4, 5.8, 6.8], "RPBE": [2.3, 4.0, 5.3], "range": [2.1, 1.8, 1.5], "range_without_RPBE": [1.3, 1.1, 0.9]}}}, "in_rev-vdW-DF2": {"apart": {"AlClI3*": "Al to 4 Al and 1 Ta; I to 2 Al (×2)", "AlClI2*": "Al to 4 Al and 1 Ta; Cl to 1 Al; I to 1 Al (×2)", "I*": "I to 2 Al"}, "along_the_path": {"before": {"eV_against_the_top_on_the_structures_mesh": -0.03, "parting_Al1–I5_Å": 3.42, "bonded": "Al to 4 Al and 1 Ta; I to 2 Al (×2)"}, "top": {"eV_against_the_top_on_the_structures_mesh": 0.0, "parting_Al1–I5_Å": 3.74, "bonded": "Al to 4 Al and 1 Ta; I to 2 Al; I to 1 Al (×2)"}, "after": {"eV_against_the_top_on_the_structures_mesh": -0.51, "parting_Al1–I5_Å": 3.97, "bonded": "Al to 4 Al and 1 Ta; Cl to 1 Al; I to 1 Al (×2); I to 2 Al"}}, "at_the_top": {"bonds_to_the_slab_Å": {"Al1–Ta(s)": [2.72], "Al1–Al(s)": [2.96, 2.99, 3.04, 3.04], "I3–Al(s)": [2.81, 3.04], "I4–Al(s)": [3.2], "I5–Al(s)": [2.73]}, "own_bonds_Å": {"Al1–Cl2": 2.18, "Al1–I3": 3.0, "Al1–I4": 2.65}, "bader_charge_e": -1.52, "bader_charges_e": {"Al1": 1.29, "Cl2": -0.82, "I3": -0.67, "I4": -0.67, "I5": -0.64}, "work_function_eV": {"clean": 4.01, "with_it": 4.82}, "d_band_centre_of_the_bonded_atoms_when_clean_eV": 0.47, "largest_move_of_a_slab_atom_Å": 0.21, "wavenumbers_cm-1": "12i 27 28 48 53 62 67 90 94 98 117 140 184 279 437", "structure_Å": "Al1 0.00 0.00 1.56; Cl2 1.77 0.17 2.81; I3 -0.27 -2.83 2.52; I4 -2.19 0.78 2.84; I5 0.51 3.60 2.42; Ta(s) -0.04 0.07 -1.16; Al(s) 1.36 -2.15 0.04; Al(s) -1.44 2.23 0.09; Al(s) -1.46 -2.15 0.07; Al(s) 1.37 2.33 0.16"}}, "doubts": ["Some of these results are doubtful; see the notes after them."], "notes_on_the_results": {"doubts": ["AlClI3* is 0.37 eV higher in rev-vdW-DF2 in the lowest pose found with no bond past the usual limit."]}, "run_times": ["a search for a fragment's poses with the learned potential PET-MAD (89 atoms): 529 s on 16 vCPUs (AMD EPYC).", "a search for a step's saddles with the learned potential PET-MAD, 2 runs (89 atoms): 1,101 s each on 16 vCPUs (AMD EPYC).", "rev-vdW-DF2 search for a saddle and its ends in our DFT code, with the learned potential PET-MAD choosing the steps, 5 runs (89 atoms): 311 to 2,818 s each on 16 vCPUs (AMD EPYC, Intel Xeon).", "rev-vdW-DF2 relaxation of a slab in our DFT code (84 atoms): 35 s on 16 vCPUs (AMD EPYC).", "rev-vdW-DF2 single point on a slab in our DFT code, with a search for lower electronic states, 3 runs (84 to 89 atoms): 17 to 232 s each on 16 vCPUs (AMD EPYC).", "r²SCAN+rVV10 single point on a slab in our DFT code, with a search for lower electronic states, 2 runs (84 to 89 atoms): 101 to 284 s each on 16 vCPUs (AMD EPYC, Intel Xeon).", "optB88-vdW single point on a slab in our DFT code, with a search for lower electronic states, 2 runs (84 to 89 atoms): 38 to 145 s each on 16 vCPUs (AMD EPYC, Intel Xeon).", "RPBE single point on a slab in our DFT code, with a search for lower electronic states, 2 runs (84 to 89 atoms): 39 to 43 s each on 16 vCPUs (AMD EPYC).", "searches for saddles and their ends with a learned potential, and not DFT (89 atoms): 16 s on one shared H100.", "rev-vdW-DF2 force constants of an adsorbate by finite differences in our DFT code (89 atoms): 1,284 s on 16 vCPUs (Intel Xeon)."]}